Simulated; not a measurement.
{"formula": "Na2Cu(SO4)2·2H2O", "space_group": "P2_1/c", "property": "relaxed structure and formation energy", "method": {"name": "r²SCAN", "program": "dft", "known_error": "On oxides and halides in our tests, it missed measured formation enthalpies by 0.07 eV per atom and volumes by 1% on average. Its competing phases and elements may have used any of our builds. Put on one zero, their energies agreed within 0.13 meV per atom in nine of ten, but about one magnetic run in fifty ended in another state."}, "notes": ["The hull is built from a list of measured and predicted phases of these elements, in the same method. Most of those were relaxed by a learned potential and then loosely by DFT, which in a few left the potential's cell as it was.", "In our tests the cohesive energies of 22 transition metals missed by 0.4 eV per atom on average, and a compound carries its elements' errors in proportion.", "The formation energy leaves out zero-point energy, which matters with so much hydrogen.", "A label such as H1 counts that element's sites, in the structure's order.", "Our list of phases has no other structure of this formula, so none was compared.", "r²SCAN can choose the wrong magnetic order, or give one to a crystal that really has none."], "caution": "Some of these results are doubtful; see the notes after them.", "structure": {"cell": {"a": 5.77, "b": 12.596, "c": 5.547, "beta": 109.01}, "sites": [["Na", "4e", 0.4288, 0.1241, 0.7918], ["Cu", "2a", 0, 0, 0], ["H", "4e", 0.0688, 0.2006, 0.018], ["H", "4e", 0.2933, 0.145, 0.2181], ["S", "4e", 0.2405, 0.6183, 0.0422], ["O", "4e", 0.0034, 0.6725, 0.9832], ["O", "4e", 0.1694, 0.1351, 0.0488], ["O", "4e", 0.2356, 0.5422, 0.8303], ["O", "4e", 0.2972, 0.5578, 0.2823], ["O", "4e", 0.4417, 0.6941, 0.0573]], "relaxed_in": "r²SCAN", "before_relaxation": {"source": "a measured one from the Crystallography Open Database", "space_group": "P2_1/c", "cell": {"a": 5.807, "b": 12.656, "c": 5.517, "beta": 108.32}, "sites": [["Na", "4e", 0.4286, 0.1247, 0.7901], ["Cu", "2a", 0, 0, 0], ["H", "4e", 0.073, 0.184, 0.008], ["H", "4e", 0.288, 0.14, 0.208], ["S", "4e", 0.2375, 0.6179, 0.0445], ["O", "4e", 0.0038, 0.6725, 0.9874], ["O", "4e", 0.1685, 0.1343, 0.0487], ["O", "4e", 0.2319, 0.5425, 0.8322], ["O", "4e", 0.2911, 0.5573, 0.2844], ["O", "4e", 0.4385, 0.6923, 0.0617]]}}, "values": {"formation_energy_eV_per_atom": -1.465, "energy_above_hull_meV_per_atom": 0, "cohesive_energy_eV_per_atom": 4.08, "band_gap_eV": 1.68, "gap_is_direct": true, "least_direct_gap_eV": 1.68, "density_g_per_cm3": 2.94, "volume_Å3_per_atom": 10.03, "magnetic_order": "ferromagnetic", "kind_of_order_is_decided_in_this_method": false, "net_moment_μB_per_formula_unit": 1.0, "dimensions_of_bonding": 3, "is_polar": false, "nearest_neighbours_Å": {"H–O": 0.99, "S–O": 1.47, "Cu–O": 1.94, "Na–O": 2.38}, "neighbours": {"Na": "7 O at 2.38 to 2.54 Å [1 more O at 3.21 Å]", "Cu": "6 O (2 at 1.94, 2 at 1.97 and 2 at 2.51 Å) [CuO₆ octahedron, uneven bonds, angles 86 to 94°]", "H1 and H2": "1 O at 0.99 Å, facing 1 O at 1.65 to 1.74 Å (O–H···O 157 to 160°)", "S": "4 O (1 at 1.47, 2 at 1.48 and 1 at 1.51 Å)", "O1": "1 S at 1.47 Å and 1 Na at 2.54 Å", "O2": "2 H at 0.99 Å (105° apart), 1 Cu at 1.94 Å and 1 Na at 2.38 Å", "O3": "1 S at 1.51 Å, 1 Cu at 1.97 Å (S–O–Cu 137°) and 1 Na at 2.48 Å", "O4": "1 S at 1.48 Å, 2 Na at 2.41 and 2.52 Å and 1 Cu at 2.51 Å", "O5": "1 S at 1.48 Å and 2 Na at 2.46 and 2.47 Å"}, "shortest_distances_of_other_pairs_Å": {"Na–Cu": 3.43, "Na–Na": 3.81}, "lowest_mixture_of_other_formulas": [{"formula": "CuSO4·5H2O", "space_group": "P-1", "share_of_atoms": 0.442, "formation_energy_eV_per_atom": -1.11, "structure_is_from": "the Materials Project"}, {"formula": "Na2Cu(SO4)2", "space_group": "P-1", "share_of_atoms": 0.41, "formation_energy_eV_per_atom": -1.644, "structure_is_by_analogy": true}, {"formula": "Na2SO4", "space_group": "Fddd", "share_of_atoms": 0.147, "formation_energy_eV_per_atom": -1.969, "structure_is_from": "the Materials Project"}], "energy_above_that_mixture_meV_per_atom": -10}, "measured": ["Measured at an unlisted temperature: a = 5.807 Å, b = 12.656 Å, c = 5.517 Å and β = 108.32° (Hawthorne and Ferguson, Acta Crystallographica B, 1975; COD 9007608). The relaxed volume is 1.0% smaller. In the measured cell, the relaxed fractional coordinates put every atom but H within 0.05 Å of its measured place, and every H within 0.23 Å. A measured place of H is often rough, above all where it was found with X-rays, which hardly see H and put it too near the atom that it is bonded to.", "Measured: density 2.9 g/cm³ (kroehnkite).", "Measured: density 2.913 g/cm³ (kröhnkite, calculated from X-ray cell).", "Measured: volume 10.13 Å³/atom (diffraction)."], "notes_on_the_results": {"notes": ["DFT reaches this structure both by itself and after a learned potential has taken the relaxation's first steps. No distortion of lower symmetry was looked for, except any that an order of spins or orbitals brings, so the crystal may be unstable against one.", "The lowest orders that were compared lie within 1 meV per magnetic atom of each other, so in this method the crystal would order only below about 10 K, if at all, unless other pairs of spins couple more strongly.", "Through its 7 O, Na shares edges with 1 Na, 2 Cu and 1 S, and corners with 2 Na and 4 S. Through its 6 O, Cu shares edges with 4 Na, and corners with 4 S. Through its 4 O, S shares an edge with 1 Na, and corners with 4 Na and 2 Cu.", "The formation energy is relative to bcc Na, fcc Cu, H₂ molecules, orthorhombic S₈ and O₂ molecules.", "The relaxed crystal is itself among the listed phases, one from the Materials Project, and the Materials Project or the COD lists a sample in its space group.", "The magnetic order is undecided, since the lowest states are too close to rank with confidence.", "The band gap is direct, at the zone-boundary point k = (0.5, 0, 0). Both edges of the gap belong to the minority spin. Here k is in the reciprocal axes of the conventional cell.", "Without a U, the gap in r²SCAN of a compound with moments on an open d shell can be several times too narrow."]}, "run_times": {"relaxation_and_ground_state": ["The learned potential PET-MAD, first guess at the structure, which DFT may not use (38 atoms): 16 s on 4 vCPUs (AMD EPYC).", "r²SCAN single point, 15 runs (spin-polarised): from 8 s (38 atoms, 24 k-points, light settings) to 23 s (38 atoms, 96 k-points) on 16 vCPUs (AMD EPYC), summing to 3.5 min.", "r²SCAN single point (38 atoms, 24 k-points, light settings): 15 s on 4 vCPUs (AMD EPYC).", "r²SCAN relaxation, 2 runs (38 atoms, spin-polarised): 24 s (18 k-points, 8 steps) and 25 s (24 k-points, 7 steps) on 16 vCPUs (AMD EPYC).", "r²SCAN single point with band energies, 3 runs (38 atoms, 96 k-points, spin-polarised): from 22 s (bands at 19 k-points) to 43 s (bands at 85 k-points) on 16 vCPUs (AMD EPYC), summing to 93 s.", "Together these used 95 vCPU-minutes."]}}